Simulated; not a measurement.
{"series": "P on O's site in ZnO, at each charge, as a scatterer of heat", "what_changes": "the charge", "about": "These values are gathered from the members' own records, and the series may have further members that aren't given here. A pair of members is compared in the methods that have both. The methods disagree on it if two put it in opposite orders, each by more than any stated margin, and it's otherwise too close to tell if one is within that margin. Signs are counted likewise. A percentage is null where the mean size is within the margin. Agreement between methods doesn't show that they're right.", "quantities": [{"quantity": "the thermal resistivity that 1e20 defects per cm³ add at 300 K, in m K/kW", "methods_and_checks": ["Each value is from VASP's force constants in that method, our T-matrix for one defect, and phono3py's Boltzmann equation, with our own sum over the three lowest branches. HSE06 and PBEsol take part of their force constants from r²SCAN, so the three aren't independent. Scattering by free carriers is left out, and for dopants that give them the measured added resistivity is typically four times r²SCAN's. For other impurities r²SCAN's is typically off by a factor of 1.6, either way. Both missed our pass mark of 1.5. Defects nearly always lower the conductivity, so the tally of signs says little here."], "members": [{"member": "a charge of 0", "r²SCAN": 15.9, "HSE06": 17.1, "PBEsol": 15.6}, {"member": "a charge of −1", "r²SCAN": 9.82, "HSE06": 9.07, "PBEsol": 11.0}], "agreement": {"all methods": {"on_each_member's_sign": {"agree": 2, "disagree": 0}, "on_each_pair's_order": {"agree": 1, "disagree": 0}}, "HSE06 against r²SCAN": {"on_each_member's_sign": {"agree": 2, "disagree": 0}, "on_each_pair's_order": {"agree": 1, "disagree": 0}, "mean_difference": 0.225, "mean_absolute_difference_as_percent_of_the_mean_size": 7.6, "mean_absolute_difference_in_changes_between_members_as_percent_of_their_mean_size": 32.1}, "PBEsol against r²SCAN": {"on_each_member's_sign": {"agree": 2, "disagree": 0}, "on_each_pair's_order": {"agree": 1, "disagree": 0}, "mean_difference": 0.44, "mean_absolute_difference_as_percent_of_the_mean_size": 5.8, "mean_absolute_difference_in_changes_between_members_as_percent_of_their_mean_size": 24.3}}}, {"quantity": "the fall in the conductivity, as a mean over directions, at 300 K with 1e20 defects per cm³, in per cent", "methods_and_checks": ["Each value is from VASP's force constants in that method, our T-matrix for one defect, and phono3py's Boltzmann equation, with our own sum over the three lowest branches. HSE06 and PBEsol take part of their force constants from r²SCAN, so the three aren't independent. Scattering by free carriers is left out, and for dopants that give them the measured added resistivity is typically four times r²SCAN's. For other impurities r²SCAN's is typically off by a factor of 1.6, either way. Both missed our pass mark of 1.5. Defects nearly always lower the conductivity, so the tally of signs says little here."], "members": [{"member": "a charge of 0", "r²SCAN": 42.0, "HSE06": 46.9, "PBEsol": 40.7}, {"member": "a charge of −1", "r²SCAN": 30.9, "HSE06": 31.9, "PBEsol": 32.5}], "agreement": {"margin": 1.0, "all methods": {"on_each_member's_sign": {"agree": 2, "disagree": 0}, "on_each_pair's_order": {"agree": 1, "disagree": 0}}, "HSE06 against r²SCAN": {"on_each_member's_sign": {"agree": 2, "disagree": 0}, "on_each_pair's_order": {"agree": 1, "disagree": 0}, "mean_difference": 2.95, "mean_absolute_difference_as_percent_of_the_mean_size": 8.1, "mean_absolute_difference_in_changes_between_members_as_percent_of_their_mean_size": 35.1}, "PBEsol against r²SCAN": {"on_each_member's_sign": {"agree": 2, "disagree": 0}, "on_each_pair's_order": {"agree": 1, "disagree": 0}, "mean_difference": 0.15, "mean_absolute_difference_as_percent_of_the_mean_size": 4.0, "mean_absolute_difference_in_changes_between_members_as_percent_of_their_mean_size": 26.1}}}, {"quantity": "the guest's mean stiffness against being moved alone, as a change in per cent from that of the atom that it replaces", "methods_and_checks": ["Each value is from VASP's force constants in that method, our T-matrix for one defect, and phono3py's Boltzmann equation, with our own sum over the three lowest branches. HSE06 and PBEsol take part of their force constants from r²SCAN, so the three aren't independent. Scattering by free carriers is left out, and for dopants that give them the measured added resistivity is typically four times r²SCAN's. For other impurities r²SCAN's is typically off by a factor of 1.6, either way. Both missed our pass mark of 1.5."], "members": [{"member": "a charge of 0", "r²SCAN": -5.0, "HSE06": -12.0, "PBEsol": -2.0}, {"member": "a charge of −1", "r²SCAN": 26.0, "HSE06": 25.0, "PBEsol": 25.0}], "agreement": {"margin": 2.0, "all methods": {"on_each_member's_sign": {"agree": 1, "disagree": 0, "too_close_to_tell": 1}, "on_each_pair's_order": {"agree": 1, "disagree": 0}}, "HSE06 against r²SCAN": {"on_each_member's_sign": {"agree": 2, "disagree": 0}, "on_each_pair's_order": {"agree": 1, "disagree": 0}, "mean_difference": -4.0, "mean_absolute_difference_as_percent_of_the_mean_size": 25.8, "mean_absolute_difference_in_changes_between_members_as_percent_of_their_mean_size": 19.4}, "PBEsol against r²SCAN": {"on_each_member's_sign": {"agree": 1, "disagree": 0, "too_close_to_tell": 1}, "on_each_pair's_order": {"agree": 1, "disagree": 0}, "mean_difference": 1.0, "mean_absolute_difference_as_percent_of_the_mean_size": 12.9, "mean_absolute_difference_in_changes_between_members_as_percent_of_their_mean_size": 12.9}}}]}